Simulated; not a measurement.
{"formula": "BaAu2SnS4", "space_group": "C222_1", "property": "point defect", "of": {"defect": "Au on Ba's site"}, "method": {"name": "HSE06 supercell at one k-point, with the atoms held where r²SCAN+rVV10 left them after a search in PBEsol, and corrected for its size", "program": "VASP 6.6.1, with our DFT code for the band gap and the permittivities, and pydefect 0.10.1 for the correction", "known_error": "This sort of defect wasn't checked systematically, but donors' levels deeper than 0.1 eV were 0.3 eV from measured ones on average, and anion vacancies' 0.5 eV."}, "notes": ["Charges from +1 to −3 were calculated, in a supercell of 48 atoms whose images lie 11.0 Å apart. There, at one mean-value k-point, away from Γ, VASP relaxed 22 defect structures with PBEsol, and then, with r²SCAN+rVV10, the best at each charge that the defect held. A relaxation stops, often at its first step in the second functional, once it is predicted to gain under 4 meV more in the first or 8 meV in the second, and that gain is counted. One that runs out of steps may have up to 50 meV left. The size correction (after Kumagai and Oba) uses a static permittivity of 9.9 to 13.0 by axis."], "caution": "Some of these results are doubtful; see the notes after them.", "values": {"host_band_gap_eV": 1.48, "stable_charges": [0, -1], "transition_levels": [{"charges": "0/-1", "above_valence_band_eV": 0.2, "below_conduction_band_eV": 1.27}]}, "structure": {"cell": {"a": 6.709, "b": 10.991, "c": 10.955}, "sites": [["Ba", "4b", 0, 0.2201, 0.25], ["Au", "8c", 0.003, 0.0932, 0.5971], ["Sn", "4a", 0.499, 0, 0], ["S", "8c", 0.2152, 0.3222, 0.0055], ["S", "8c", 0.2137, 0.4885, 0.3202]], "relaxed_in": "r²SCAN+rVV10", "starting_structure": "a calculated one from the Open Quantum Materials Database"}, "ground_state": {"method": "r²SCAN+rVV10", "program": "our DFT code", "energy_above_hull_meV_per_atom": 0, "magnetic_order": "none"}, "notes_on_the_results": {"notes": ["VASP then ran HSE06 on five of the defect's structures and on the perfect cell, with the atoms held. Those are the states that were stable in r²SCAN or might become so, with any other spin that lay lowest in PBEsol but that neither of the two could hold, and the hybrid hasn't tested any other charge. The valence-band top is the perfect cell's highest level, moved by r²SCAN's step from its k-point to the true top, and the gap of 1.5 eV is HSE06's by our DFT code. These values leave out spin–orbit coupling, which narrows the ground state's gap by 0.08 eV.", "As the Fermi level rises through the gap, the defect's charge goes from 0 to −1. (0/−1) lies 0.20 eV above the valence-band top and 1.27 eV below the conduction-band bottom. No positive state was found to be stable in the gap (though the crossing (+1/0) lies only 0.15 eV inside the valence band).", "Counting from the valence-band top, the study from r²SCAN+rVV10's energies, in the same gap, has (0/−1) at 0.23 eV; (−1/−2) at 1.37 eV.", "At a charge of −1, it has 4 S at 2.44 to 3.45 Å and 2 Au at 2.86 to 2.94 Å, where Ba had 8 S at 3.24 to 3.42 Å and 2 Au at 3.83 Å (of which 2 Au are now 4.18 to 4.26 Å away and 4 S are now 4.66 to 5.08 Å away), and lies 2.2 Å off the site. At a charge of 0, with one unpaired electron and 38% of the atoms' spin on one Au, it has 4 S at 2.50 to 2.62 Å and 1 Au at 4.02 Å, where Ba had 8 S at 3.24 to 3.42 Å and 2 Au at 3.83 Å (of which 1 Au is now 4.28 Å away and 4 S are now 4.14 to 4.58 Å away), and lies 1.5 Å off the site.", "At a charge of −3 at least one starting structure didn't settle, or rearranged the whole cell, and is left out. Where Au has a partly filled d or f shell, its levels are less sure, since its structures and spins come from semilocal functionals, and a hybrid too can misplace such a shell. Not every starting structure settled in the search for a distortion that traps a hole at a charge of −3, so a lower state at a charge of −2 may have been missed.", "At a charge of −1 it has moved so far that it is really an interstitial beside a vacancy. Only the nearest neighbours are listed, so longer bonds may be left out.", "The remaining notes are on the crystal's structure and ground state.", "At its size, the gap in r²SCAN+rVV10 is typically 20 to 40% too narrow, by our tests, and can be under half the real one."]}, "run_times": {"this_property": ["Our DFT code, r²SCAN single point, 2 runs (16 atoms): 16 s (32 k-points) and 35 s (108 k-points) on 4 vCPUs (AMD EPYC).", "Our DFT code, r²SCAN single point with band energies (16 atoms, 32 k-points, bands at 54 k-points): 18 s on 16 vCPUs (AMD EPYC).", "Our DFT code, r²SCAN single point with band energies, 2 runs (16 atoms): 30 s (63 k-points, bands at 4 k-points) and 47 s (32 k-points, bands at 8 k-points) on 4 vCPUs.", "Our DFT code, HSE06 single point with band energies (16 atoms, 63 k-points, bands at 1 k-point): 1.9 min on 32 vCPUs (AMD EPYC).", "Our DFT code, r²SCAN DFPT Γ-point phonons, permittivity and Born charges with their ground state (16 atoms, 75 k-points, further k-points of its own for the field's response): 2.8 min on 16 vCPUs (AMD EPYC).", "pydefect, finite-size charge corrections, 26 runs: 2 to 4 s each on 4 vCPUs (Intel Xeon), summing to 64 s.", "Its runs, timed or not, include those on the perfect crystal, and the semilocal search for the defect's structures."]}}